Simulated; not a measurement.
{"formula": "Cs2LiRhI6", "space_group": "P-3m1", "property": "relaxed structure and formation energy", "method": {"name": "r²SCAN+rVV10", "program": "our DFT code"}, "notes": ["The values with spin–orbit coupling rest on a further run, with no atom moved. All the others leave it out. In our tests on six compounds, our DFT code and VASP differed by 0.01 eV per atom on average in the coupling's effect on the formation energy.", "The hull is built from a list of measured and predicted phases of these elements, in the same method. Most of those were relaxed by a learned potential and then loosely by DFT, which in a few left the potential's cell as it was.", "In our tests the cohesive energies of 22 transition metals missed by 0.4 eV per atom on average, and a compound carries its elements' errors in proportion.", "The formation energy is relative to bcc Cs, bcc Li, fcc Rh and solid I₂.", "Our list of phases has no other structure of this formula, so none was compared.", "In our tests on compounds of Rh, Ir, Pd, Pt or Au with oxygen or a halogen, the gap in r²SCAN+rVV10 was typically 30 to 50% narrower than HSE06's, which may itself be too wide.", "With spin–orbit coupling a gap in r²SCAN+rVV10 is usually too narrow, so it needn't be nearer the real one than the gap without."], "values": {"formation_energy_eV_per_atom": -1.137, "energy_above_hull_meV_per_atom": 1, "cohesive_energy_eV_per_atom": 2.91, "band_gap_eV": 1.34, "gap_is_direct": false, "least_direct_gap_eV": 1.47, "density_g_per_cm3": 5.01, "volume_Å3_per_atom": 37.66, "magnetic_order": "none", "formation_energy_with_spin_orbit_eV_per_atom": -1.124, "band_gap_with_spin_orbit_eV": 1.23, "least_direct_gap_with_spin_orbit_eV": 1.34, "dimensions_of_bonding": 3, "is_polar": false, "nearest_neighbours_Å": {"Rh–I": 2.71, "Li–I": 2.9, "Cs–I": 3.99}, "neighbours": {"Cs": "12 I (6 at 3.99, 3 at 4.00 and 3 at 4.34 Å) [CsI₁₂ anticuboctahedron]", "Li": "6 I at 2.90 Å [LiI₆ octahedron, angles 83 to 97°]", "Rh": "6 I at 2.71 Å [RhI₆ octahedron]", "I": "1 Rh at 2.71 Å, 1 Li at 2.90 Å and 4 Cs (2 at 3.99, 1 at 4.00 and 1 at 4.34 Å)"}, "shortest_distances_of_other_pairs_Å": {"Li–Rh": 3.42}, "lowest_mixture_of_other_formulas": [{"formula": "Cs3Rh2I9", "space_group": "P6_3/mmc", "share_of_atoms": 0.7, "formation_energy_eV_per_atom": -0.978, "structure_is_by_analogy": true}, {"formula": "Cs3Li2I5", "space_group": "C2/m", "share_of_atoms": 0.167, "formation_energy_eV_per_atom": -1.628, "structure_is_from": "the Materials Project"}, {"formula": "LiI", "space_group": "Fm-3m", "share_of_atoms": 0.133, "formation_energy_eV_per_atom": -1.365, "structure_is_from": "the Materials Project"}], "energy_above_that_mixture_meV_per_atom": 1}, "structure": {"cell": {"a": 7.974, "c": 6.839}, "sites": [["Cs", "2d", "1/3", "2/3", 0.2571], ["Li", "1a", 0, 0, 0], ["Rh", "1b", 0, 0, 0.5], ["I", "6i", 0.1607, 0.8393, 0.7262]], "relaxed_in": "r²SCAN+rVV10", "before_relaxation": {"source": "a calculated one, made by putting other elements into a structure from the Materials Project or the Crystallography Open Database and relaxing it with the learned potential PET-OMat", "space_group": "P-3m1", "cell": {"a": 8.28, "c": 7.193}, "sites": [["Cs", "2d", "1/3", "2/3", 0.2981], ["Li", "1a", 0, 0, 0], ["Rh", "1b", 0, 0, 0.5], ["I", "6i", 0.1532, 0.8468, 0.7222]]}}, "notes_on_the_results": {"notes": ["DFT reaches this structure both by itself and after a learned potential has taken the relaxation's first steps. No distortion of lower symmetry was looked for, except any that an order of spins or orbitals brings, so the crystal may be unstable against one.", "Through its 6 I, Li shares faces with 2 Rh. Through its 6 I, Rh shares faces with 2 Li. That count leaves out Cs.", "No moments survive from a start with parallel spins.", "The band gap is indirect, from Γ to L. The least direct gap lies at L."], "on_the_method": {"known_error": "On compounds with a large volume per atom in our tests, it missed measured formation enthalpies by 0.06 eV per atom and volumes by 1.7% on average. Its competing phases and elements may have used any of our builds. Put on one zero, their energies agreed within 0.13 meV per atom in nine of ten, but about one magnetic run in fifty ended in another state."}}, "run_times": {"relaxation_and_ground_state": ["The learned potential PET-MAD, first guess at the structure, which DFT may not use (10 atoms): 16 s on 4 vCPUs (AMD EPYC).", "Our DFT code, r²SCAN+rVV10 single point, 3 runs (10 atoms): from 6 s (18 k-points) to 32 s (36 k-points, spin-polarised) on 4 vCPUs (Intel Xeon), summing to 69 s.", "Our DFT code, r²SCAN+rVV10 relaxation, 2 runs (10 atoms): 13 s (36 k-points, 6 steps) and 17 s (18 k-points, 5 steps) on 4 vCPUs.", "Our DFT code, r²SCAN+rVV10 relaxation (10 atoms, 150 k-points, 2 steps): 11 s on 16 vCPUs (Intel Xeon).", "Our DFT code, r²SCAN+rVV10 single point with band energies (10 atoms, 36 k-points, bands at 41 k-points): 12 s on 16 vCPUs (Intel Xeon).", "Our DFT code, r²SCAN+rVV10 single point with band energies (10 atoms, 36 k-points, bands at 34 k-points): 15 s on 4 vCPUs (Intel Xeon).", "Our DFT code, r²SCAN+rVV10+SOC single point with band energies, 2 runs (10 atoms, 18 k-points): 12 s (with a search for the band edges over many further k-points) and 14 s (bands at 8 k-points) on 16 vCPUs (Intel Xeon).", "Together these used 22 vCPU-minutes."]}}